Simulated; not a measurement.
{"formula": "Mg2FeO3", "space_group": "Cm", "property": "Bader charges", "method": {"name": "r²SCAN+U (U = 2.5 eV on Fe), with Bader's analysis of the density", "program": "our DFT code", "known_error": "In our tests on over 100 crystals, our DFT code's and VASP's mean charges of an element differed by 0.01 e in the median, and by about 0.3 e at most, in perchlorates, where our DFT code's match a calculation with all the electrons."}, "notes": ["A Bader charge is not an oxidation state: in a salt it's usually smaller, and in an alloy it also counts how the atoms share the space.", "Our own script averages the atoms' charges, and gives any maximum of the density on a bond between two like atoms of a non-metal or metalloid to those atoms.", "The remaining notes are on the crystal's structure and ground state.", "In our tests on oxides, the gap in r²SCAN with a U missed measured ones by 0.5 eV on average, and was about as often too wide as too narrow.", "r²SCAN+U can choose the wrong magnetic order, or give one to a crystal that really has none.", "With a U, an order of the d orbitals can distort a crystal far more than it really does."], "caution": "The crystal's structure or ground state is in some doubt; see the notes after the results.", "structure": {"cell": {"a": 5.225, "b": 8.972, "c": 5.249, "beta": 110.29}, "sites": [["Mg", "2a", 0, 0, 0], ["Mg", "2a", 0.4919, 0, 0.508], ["Mg", "4b", 0.4928, 0.3323, 0.4969], ["Fe", "4b", 0.4888, 0.1681, 0.0002], ["O", "2a", 0.2298, 0, 0.7391], ["O", "2a", 0.7399, 0, 0.2454], ["O", "4b", 0.2429, 0.1623, 0.2642], ["O", "4b", 0.252, 0.3345, 0.7441]], "relaxed_in": "r²SCAN+U (U = 2.5 eV on Fe)", "starting_structure": "a calculated one from the Alexandria database"}, "values": {"mean_charges_e": {"Mg": 1.75, "Fe": 1.4, "O": -1.63}, "mean_basin_volumes_Å3": {"Mg": 4.5, "Fe": 9.1, "O": 13.2}}, "ground_state": {"method": "r²SCAN+U", "program": "our DFT code", "energy_above_hull_meV_per_atom": 14, "magnetic_order": "antiferromagnetic"}, "notes_on_the_results": {"notes": ["The remaining notes are on the crystal's structure and ground state.", "The crystal's relaxation began in space group C2/m with 12 atoms in the primitive cell, and didn't keep that symmetry.", "The lowest calculated mixture of competing phases rests on the fitted energy of Fe, with which that metal's compounds are usually off by 0.1 eV for each of its atoms, and seldom by over 0.3. Alloys and other metal-rich compounds of Fe are left out in r²SCAN+U, and one of them might lower the mixture."]}, "run_times": {"this_property": ["Our DFT code, r²SCAN+U single point with Bader charges (24 atoms, 168 k-points, spin-polarised): 43 s on 16 vCPUs (AMD EPYC)."]}}